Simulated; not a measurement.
{"formula": "Sr3AlO4F", "space_group": "I4/mcm", "property": "electric field gradients and quadrupole couplings", "method": {"name": "r²SCAN", "program": "dft", "known_error": "In our tests on 74 crystals, 83 quadrupole couplings of various elements lay typically 10% from the measured ones, and within 25% four times in five, though small ones can be far off."}, "notes": ["The gradients are for atoms at rest. Vzz is the tensor's principal value of largest size. A coupling is the size of eQVzz/h, for the isotope's tabulated quadrupole moment Q (Stone, IAEA, INDC(NDS)-0833, 2021). A site's number counts its element's sites in the structure's order.", "The remaining notes are on the crystal's structure and ground state.", "The gap in r²SCAN is typically 20 to 30% too narrow, by our tests."], "structure": {"cell": {"a": 6.754, "c": 11.158}, "sites": [["Sr", "4a", 0, 0, 0.25], ["Sr", "8h", 0.1678, 0.6678, 0], ["Al", "4b", 0, 0.5, 0.25], ["O", "16l", 0.1426, 0.6426, 0.3517], ["F", "4c", 0, 0, 0]], "relaxed_in": "r²SCAN", "starting_structure": "a calculated one from the Materials Project"}, "values": {"sites": {"Sr1": {"Vzz_1e21_V_per_m2": 5.13, "asymmetry": 0.0, "isotope": "87Sr", "quadrupole_coupling_size_MHz": 37.8, "highest_NQR_line_MHz": 6.3}, "Sr2": {"Vzz_1e21_V_per_m2": 2.96, "asymmetry": 0.17, "isotope": "87Sr", "quadrupole_coupling_size_MHz": 21.8, "highest_NQR_line_MHz": 3.63}, "Al": {"Vzz_1e21_V_per_m2": -1.54, "asymmetry": 0.0, "Vzz_axis": "along c", "isotope": "27Al", "quadrupole_coupling_size_MHz": 5.45, "highest_NQR_line_MHz": 1.64}, "O": {"Vzz_1e21_V_per_m2": -2.06, "asymmetry": 0.25, "isotope": "17O", "quadrupole_coupling_size_MHz": 1.27, "highest_NQR_line_MHz": 0.377}, "F": {"Vzz_1e21_V_per_m2": 0.92, "asymmetry": 0.0}}}, "ground_state": {"method": "r²SCAN", "program": "dft", "energy_above_hull_meV_per_atom": 0, "magnetic_order": "none"}, "notes_on_the_results": {"notes": ["By Löwdin's projections, Al's p orbital along the axis of Vzz holds 0.45 electrons, and the two across it 0.44 each on average. These counts move charge from anions to cations, so they compare only between sites with like neighbours, and to about 0.03 electron. So small an imbalance says little about the gradient."]}, "run_times": {"this_property": ["r²SCAN single point with electric field gradients (18 atoms, 144 k-points): 11 s on 4 vCPUs (AMD EPYC).", "r²SCAN single point (18 atoms, 144 k-points): 8 s on 4 vCPUs (AMD EPYC).", "Together these used 76 vCPU-seconds."]}}